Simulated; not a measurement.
{"formula": "LiSr2TcO6", "space_group": "P2_1/c", "property": "refractive index and optical absorption", "method": {"name": "r²SCAN by independent particles, moved to HSE06's gap, without excitons, local fields, phonons or spin–orbit coupling", "program": "dft", "known_error": "In our tests on 54 crystals with direct gaps over 1.2 eV, it missed the refractive index measured below the gap by 3% on average, while Abbe numbers were about a quarter too high, and absorption near the edge was often only half the measured."}, "notes": ["The onsets share the error of HSE06's gap. In our tests on 25 oxides of early transition metals to which it gave 2 to 4 eV, HSE06 missed the measured gap, mostly an edge of absorption, by 0.4 eV on average, and was usually too wide.", "The remaining notes are on the crystal's structure and ground state.", "The gap in r²SCAN is typically 20 to 30% too narrow, by our tests."], "values": {"refractive_index_at_long_wavelengths": 2.47, "electronic_permittivity": 6.12, "refractive_index_at_589_nm": 2.8, "refractive_index_at_589_nm_by_polarisation": {"at 4° from a": 2.79, "nearly perpendicular to the ab plane": 2.8, "along b": 2.81}, "birefringence_at_long_wavelengths": 0.006, "birefringence_at_589_nm": 0.022, "abbe_number": null, "onset_of_direct_absorption_at_1_per_μm_eV": 2.61, "onset_above_band_gap_eV": 0.3, "onset_of_direct_absorption_at_10_per_μm_eV": 2.85, "direct_absorption_at_589_nm_per_μm": 0, "efficiency_of_an_ideal_solar_cell_0.5_μm_thick_by_direct_absorption_percent": 10.5}, "structure": {"cell": {"a": 5.572, "b": 5.535, "c": 9.603, "beta": 125.4}, "sites": [["Li", "2a", 0, 0, 0], ["Sr", "4e", 0.2512, 0.0165, 0.7492], ["Tc", "2d", 0.5, 0, 0.5], ["O", "4e", 0.2159, 0.0043, 0.2636], ["O", "4e", 0.2691, 0.7166, 0.0247], ["O", "4e", 0.3103, 0.2417, 0.0246]], "relaxed_in": "r²SCAN", "starting_structure": "a calculated one from the Alexandria database"}, "ground_state": {"method": "r²SCAN", "program": "dft", "energy_above_hull_meV_per_atom": 0, "magnetic_order": "none"}, "notes_on_the_results": {"notes": ["Every transition is moved up by 0.87 eV, which makes the least direct gap 2.32 eV, as in HSE06. That is also its band gap, to within 0.02 eV.", "The transition across r²SCAN's least direct gap, at Γ, is forbidden or nearly so: its Kane energy 2|p|²/m is under 0.01 eV. The first transition at that point whose mean Kane energy is 1 eV or more lies 0.69 eV higher.", "Some polarisation reaches 1 per μm at 2.57 eV, and at 2.65 eV all of them do, a spread of 0.08 eV. The first polarisation lies at 60° from c and the last at 22° from a, 87° apart.", "Up to 9 eV, the mean ε₂, smoothed by 0.1 eV, has peaks of 14 at 3.2 eV, 8.2 at 3.9 eV and 6.2 at 8.2 eV.", "The mean index rises by 0.4412 from 656 to 486 nm, for an Abbe number of 4.1, which doesn't count, since the crystal absorbs at or near those wavelengths.", "Sunlight (AM1.5G) offers 8.8 mA/cm² above the band gap of 2.31 eV, of which a film 500 nm thick on a mirror, with no reflection at its front, absorbs 5.7. With only the radiative loss of a perfect absorber with that gap, a film's efficiency would be 10.5%."]}, "run_times": {"this_property": ["HSE06 single point with band energies (20 atoms, 75 k-points, bands at 9 k-points): 61 s on 16 vCPUs (Intel Xeon).", "r²SCAN single point with independent-particle optics (20 atoms, 72 k-points, 36-point k-mesh for the optics, 159 bands, k·p interpolation between the k-points): 89 s on 4 vCPUs (Intel Xeon).", "r²SCAN single point with independent-particle optics (20 atoms, 72 k-points, 1 k-point for the optics, 56 empty bands): 41 s on 4 vCPUs (Intel Xeon).", "Together these used 25 vCPU-minutes."]}}